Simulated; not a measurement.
{"formula": "Cs2K3PuO6", "space_group": "C2/m", "property": "refractive index and optical absorption", "method": {"name": "r²SCAN by independent particles, moved to HSE06's gap, without excitons, local fields, phonons or spin–orbit coupling", "program": "dft", "known_error": "We have no test on magnets, and in our tests on 54 other crystals with direct gaps over 1.2 eV, it missed the refractive index measured below the gap by 3% on average."}, "notes": ["In a magnet one shift for all transitions is crude, and those within an ion's own shell, which colour many such crystals, are missing. With Pu, spin–orbit coupling could lower the edge by anything from almost nothing to about 1.2 eV, and no value from this spectrum is corrected for that. If p, d or f levels of Pu form a band edge, spin–orbit coupling mixes them, which can brighten a weak or forbidden transition, though not one that parity forbids. r²SCAN misplaces the f levels of Pu, so the transitions from or to them are unreliable.", "Spin–orbit coupling, which is left out, splits a partly filled f shell, and may change the gap and this spectrum markedly.", "The onsets share the error of HSE06's gap. We have no test on such magnets, and in our tests on four magnetic dioxides of actinides HSE06 missed the measured gap by 0.3 eV on average.", "Coordinates of k are in the reciprocal axes of the conventional cell.", "The remaining notes are on the crystal's structure and ground state.", "A partly filled 5f shell has several states in r²SCAN, and a calculation can end in one that is up to 0.1 eV per atom above the lowest, with another gap and another ranking of the magnetic orders.", "r²SCAN puts the filled 5f levels of plutonium too high and the empty ones too low, so the real gap may be much wider than r²SCAN's, as it was by 1.5 to 2 eV in our tests of three dioxides.", "With spin–orbit coupling a gap in r²SCAN is usually too narrow, so it needn't be nearer the real one than the gap without.", "r²SCAN can choose the wrong magnetic order, or give one to a crystal that really has none."], "caution": "The crystal's structure or ground state is in some doubt; see the notes after the results.", "structure": {"cell": {"a": 6.999, "b": 12.221, "c": 6.352, "beta": 112.85}, "sites": [["Cs", "4g", 0, 0.1693, 0], ["K", "2c", 0, 0, 0.5], ["K", "4h", 0, 0.3497, 0.5], ["Pu", "2b", 0, 0.5, 0], ["O", "4i", 0.3266, 0, 0.1878], ["O", "8j", 0.1842, 0.3834, 0.2084]], "relaxed_in": "r²SCAN", "starting_structure": "a calculated one from the Alexandria database"}, "values": {"refractive_index_at_long_wavelengths": 1.86, "electronic_permittivity": 3.47, "refractive_index_at_589_nm": 1.93, "refractive_index_at_589_nm_by_polarisation": {"at 27° from c": 1.92, "at 49° from a": 1.94, "along b": 1.94}, "birefringence_at_long_wavelengths": 0.013, "birefringence_at_589_nm": 0.02, "abbe_number": 15, "onset_of_direct_absorption_at_1_per_μm_eV": 3.54, "onset_above_band_gap_eV": 0.09, "onset_of_direct_absorption_at_10_per_μm_eV": 3.61, "direct_absorption_at_589_nm_per_μm": 0, "efficiency_of_an_ideal_solar_cell_0.5_μm_thick_by_direct_absorption_percent": 1.1}, "ground_state": {"method": "r²SCAN", "program": "dft", "energy_above_hull_meV_per_atom": 29, "magnetic_order": "ferromagnetic", "kind_of_order_is_decided_in_this_method": false}, "notes_on_the_results": {"notes": ["Every transition is moved up by 1.09 eV, which makes the least direct gap 3.49 eV, as in HSE06. The band gap in HSE06 is 3.45 eV, and without phonons nothing is absorbed between the two.", "The transition across r²SCAN's least direct gap, at the zone-boundary point k = (0, 1, 0), is forbidden or nearly so: its Kane energy 2|p|²/m is under 0.01 eV. The first transition at that point whose mean Kane energy is 1 eV or more lies 2.07 eV higher.", "The polarisations' onsets lie close together: their spread, from where one reaches 1 per μm to where all do, is 0.04 eV.", "Up to 10 eV, the mean ε₂, smoothed by 0.1 eV, has 5 peaks, of which the lowest in energy and the most prominent are 3.5 at 3.9 eV, 4.8 at 6.1 eV, 4.7 at 6.9 eV and 2.6 at 7.8 eV.", "The remaining notes are on the crystal's structure and ground state.", "The ground state's moments on plutonium are the spins alone, without the orbital moments that spin–orbit coupling brings. The real moments on plutonium, and their order, may be quite different, or they may vanish.", "The magnetic order is undecided, since the lowest states are too close to rank with confidence."]}, "run_times": {"this_property": ["HSE06 single point with band energies, 2 runs (12 atoms, 36 k-points, bands at 6 k-points, spin-polarised): 3.1 to 3.9 min each on 16 vCPUs.", "PBEsol+U single point, 2 runs (12 atoms, 12 k-points, spin-polarised): 9 to 11 s each on 4 vCPUs (Intel Xeon).", "PBEsol+U search for the lowest filling of the orbitals (12 atoms, 12 k-points, spin-polarised, light settings): 61 s on 4 vCPUs (Intel Xeon).", "r²SCAN single point with independent-particle optics, 2 runs (12 atoms, 180 k-points, spin-polarised): 37 s (1 k-point for the optics, 32 empty bands) and 8.7 min (60 empty bands, k·p interpolation between the k-points) on 16 vCPUs (Intel Xeon).", "Together these used 4.4 vCPU-hours."]}}